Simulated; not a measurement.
{"formula": "BiInO3", "space_group": "Pna2_1", "property": "point defect", "of": {"defect": "N on O's site", "site": ["O", "4a", 0.0457, 0.611, 0.4619]}, "method": {"name": "HSE06 supercell at one k-point, with the atoms held where r²SCAN left them after a search in PBEsol, and corrected for its size", "program": "VASP 6.6.1, with our DFT code for the band gap and the permittivities, and pydefect 0.10.1 for the correction", "known_error": "Only two deep acceptors' levels were checked, which were 0.06 and 0.13 eV deeper than measured."}, "notes": ["Only the nearest neighbours are listed, so longer bonds may be left out.", "In such a compound of Bi, HSE06's gap may be too wide as well as too narrow, and the levels' depths err with it.", "The remaining notes are on the crystal's structure and ground state.", "With spin–orbit coupling a gap in r²SCAN is usually too narrow, so it needn't be nearer the real one than the gap without."], "caution": "Some of these results are doubtful; see the notes after them.", "structure": {"cell": {"a": 5.965, "b": 5.624, "c": 8.436}, "sites": [["Bi", "4a", 0.062, 0.0049, 0], ["In", "4a", 0.0023, 0.5023, 0.2208], ["O", "4a", 0.0457, 0.611, 0.4619], ["O", "4a", 0.1671, 0.163, 0.2254], ["O", "4a", 0.2045, 0.197, 0.6427]], "relaxed_in": "r²SCAN", "starting_structure": "a calculated one from the Materials Project"}, "values": {"host_band_gap_eV": 4.18, "stable_charges": null, "transition_levels": [{"charges": "+3/+1", "above_valence_band_eV": null, "below_conduction_band_eV": null}, {"charges": "+1/0", "above_valence_band_eV": 0.73, "below_conduction_band_eV": 3.45}, {"charges": "0/-1", "above_valence_band_eV": 1.01, "below_conduction_band_eV": 3.17}]}, "ground_state": {"method": "r²SCAN", "program": "our DFT code", "energy_above_hull_meV_per_atom": 29, "magnetic_order": "none"}, "notes_on_the_results": {"notes": ["Charges from +3 to −1 were calculated, in a supercell of 80 atoms whose images lie 11.2 Å apart. There, at one mean-value k-point, away from Γ, VASP relaxed 16 defect structures with PBEsol, and then, with r²SCAN, the best at each charge that the defect held. A relaxation stops, often at its first step in the second functional, once it is predicted to gain under 4 meV more in the first or 8 meV in the second, and that gain is counted. One that runs out of steps may have up to 50 meV left. The size correction (after Kumagai and Oba) uses a static permittivity of 18 to 79 by axis. Of three sites it is on the one that is lowest at a charge of −1, by 0.07 and 0.08 eV in PBEsol. Its other charges were started only there, and on another site its levels may differ.", "VASP then ran HSE06 on six of the defect's structures and on the perfect cell, with the atoms held. Those are the states that were stable in r²SCAN or might become so, and the hybrid hasn't tested any other charge. The valence-band top is the perfect cell's highest level, moved by r²SCAN's step from its k-point to the true top, and the gap of 4.2 eV is HSE06's by our DFT code. These values leave out spin–orbit coupling, which narrows the ground state's gap by 0.41 eV.", "The study in r²SCAN has these doubts. At a charge of +3, but for the move of the valence-band top to HSE06's, holes are bound hardly more deeply than in the perfect crystal, if at all, and may lie on the host. So that charge isn't counted. Whether a charge more positive than +1 is stable isn't known, since that turns on an energy that this method can't give. The hybrid ran only on its structures, so a level beside a charge of +3 isn't settled here either.", "As the Fermi level rises through the gap, the defect's charge seems to go from +3 to +1, then 0, then −1. (+3/+1) isn't settled, and came out 0.60 eV above the valence-band top and 3.58 eV below the conduction-band bottom. It takes more than one electron at once, but there the charge +2 lies 0.06 eV higher, so near that a negative U isn't shown. (+1/0) lies 0.73 eV above the valence-band top and 3.45 eV below the conduction-band bottom. (0/−1) lies 1.01 eV above the valence-band top and 3.17 eV below the conduction-band bottom.", "Counting from the valence-band top, the study from r²SCAN's energies, in the same gap, has (+3/+1) at 0.77 eV; (+1/0) at 0.91 eV; (0/−1) at 1.14 eV. Not all of that study's levels are settled.", "At a charge of −1, it has 2 In at 2.14 to 2.26 Å and 2 Bi at 2.20 to 2.30 Å, where O had 2 In at 2.14 to 2.29 Å and 2 Bi at 2.28 to 2.44 Å. At a charge of 0, with one unpaired electron and 63% of the atoms' spin on one N and one O, it has 2 In at 2.17 to 2.29 Å and 2 Bi at 2.28 Å, where O had 2 In at 2.14 to 2.29 Å and 2 Bi at 2.28 to 2.44 Å. At a charge of +1, it has 2 In at 2.17 to 2.34 Å and 2 Bi at 2.19 to 2.33 Å, where O had 2 In at 2.14 to 2.29 Å and 2 Bi at 2.28 to 2.44 Å. At a charge of +3, it has 2 In at 2.20 to 2.38 Å and 2 Bi at 2.24 to 2.28 Å, where O had 2 In at 2.14 to 2.29 Å and 2 Bi at 2.28 to 2.44 Å.", "The remaining notes are on the crystal's structure and ground state.", "Without spin–orbit coupling, a wide gap in r²SCAN of an oxide of Bi is typically within about 10% of the measured edge of absorption."]}, "run_times": {"this_property": ["Our DFT code, r²SCAN single point (20 atoms, 36 k-points): 16 s on 4 vCPUs (AMD EPYC).", "Our DFT code, HSE06 single point with band energies (20 atoms, 24 k-points, bands at 7 k-points): 2.0 min on 16 vCPUs (AMD EPYC).", "Our DFT code, r²SCAN single point with band energies (20 atoms, 64 k-points, bands at 4 k-points): 19 s on 4 vCPUs (AMD EPYC).", "Our DFT code, r²SCAN DFPT Γ-point phonons, permittivity and Born charges with their ground state (20 atoms, 36 k-points, further k-points of its own for the field's response): 62 s on 16 vCPUs (AMD EPYC).", "pydefect, finite-size charge corrections, 29 runs: 2 to 3 s each on 4 vCPUs (AMD EPYC), summing to 68 s.", "Its runs, timed or not, include those on the perfect crystal, and the semilocal search for the defect's structures."]}}